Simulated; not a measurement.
{"formula": "C32H36N2", "space_group": "P-1", "property": "refractive index and optical absorption", "method": {"name": "r²SCAN+rVV10 by independent particles, moved to HSE06's gap, without excitons, local fields, phonons or spin–orbit coupling", "program": "dft", "known_error": "In our tests on three crystals of molecules or rare-gas atoms the refractive index was 6 to 9% too high, partly because their relaxed cells are denser than the measured ones."}, "notes": ["Local fields, which are strong in a molecule or a molecular ion, would lower the index most along its bonds, and can halve the birefringence.", "The onsets rest on HSE06's gap, which is too narrow in such crystals, and leave out excitons, which lower a real edge and so take back much of that error, or reverse it. In our two tests, that gap lay 0.3 and 0.4 eV above the measured edge of absorption.", "Coordinates of k are in the reciprocal axes of the conventional cell."], "caution": "Some of these results are doubtful; see the notes after them.", "structure": {"cell": {"a": 6.036, "b": 8.446, "c": 12.295, "alpha": 83.54, "beta": 79.79, "gamma": 72.39}, "sites": [["C", "2i", 0.0081, 0.0391, 0.3857], ["C", "2i", 0.0139, 0.7761, 0.9516], ["C", "2i", 0.1255, 0.0676, 0.5605], ["C", "2i", 0.1312, 0.1027, 0.4463], ["C", "2i", 0.2123, 0.8056, 0.7568], ["C", "2i", 0.213, 0.1105, 0.0854], ["C", "2i", 0.212, 0.1213, 0.2083], ["C", "2i", 0.2269, 0.8121, 0.8781], ["C", "2i", 0.2319, 0.1463, 0.627], ["C", "2i", 0.2333, 0.5451, 0.3137], ["C", "2i", 0.2962, 0.5545, 0.1993], ["C", "2i", 0.3422, 0.6108, 0.3804], ["C", "2i", 0.3881, 0.2335, 0.5925], ["C", "2i", 0.4167, 0.3086, 0.7809], ["C", "2i", 0.4739, 0.6262, 0.1527], ["C", "2i", 0.4838, 0.3117, 0.6652], ["H", "2i", 0.0223, 0.6455, 0.9454], ["H", "2i", 0.018, 0.7908, 0.0384], ["H", "2i", 0.0947, 0.49, 0.3511], ["H", "2i", 0.1694, 0.1334, 0.715], ["H", "2i", 0.2237, 0.6776, 0.7391], ["H", "2i", 0.2116, 0.2479, 0.2234], ["H", "2i", 0.2277, 0.1874, 0.4049], ["H", "2i", 0.2311, -0.019, 0.0716], ["H", "2i", 0.2082, 0.5063, 0.1468], ["H", "2i", 0.2337, 0.9365, 0.8917], ["H", "2i", 0.2882, 0.6071, 0.4695], ["H", "2i", 0.2796, 0.253, 0.8194], ["H", "2i", 0.359, 0.839, 0.7039], ["H", "2i", 0.3664, 0.1416, 0.0372], ["H", "2i", 0.3699, 0.0339, 0.2351], ["H", "2i", 0.39, 0.7228, 0.8979], ["H", "2i", 0.458, 0.2443, 0.505], ["H", "2i", 0.4727, 0.3687, 0.9364], ["N", "2i", 0.0083, 0.0782, 0.2712]], "relaxed_in": "r²SCAN+rVV10", "starting_structure": "a measured one from the Crystallography Open Database"}, "values": {"refractive_index_at_long_wavelengths": 1.94, "electronic_permittivity": 3.77, "refractive_index_at_589_nm": 2.3, "refractive_index_at_589_nm_by_polarisation": {"at 51° from b": 1.6, "at 28° from c": 1.91, "at 37° from a": 3.11}, "birefringence_at_long_wavelengths": 0.758, "birefringence_at_589_nm": 1.508, "abbe_number": null, "onset_of_direct_absorption_at_1_per_μm_eV": 2.43, "onset_above_band_gap_eV": 0.3, "onset_of_direct_absorption_at_10_per_μm_eV": 2.43, "direct_absorption_at_589_nm_per_μm": 0, "efficiency_of_an_ideal_solar_cell_0.5_μm_thick_by_direct_absorption_percent": 8.5}, "ground_state": {"method": "r²SCAN+rVV10", "program": "dft", "energy_above_hull_meV_per_atom": 137, "magnetic_order": "none"}, "notes_on_the_results": {"notes": ["Every transition is moved up by 0.67 eV, which makes the least direct gap 2.43 eV, as in HSE06. The band gap in HSE06 is 2.13 eV, and without phonons nothing is absorbed between the two.", "The transition across r²SCAN+rVV10's least direct gap, at a point near k = (0.5, 0.27, 0.43), is weak: its Kane energy 2|p|²/m is 0.69 eV, as a mean over polarisations. The first transition at that point whose mean Kane energy is 1 eV or more lies 0.73 eV higher. But absorption is strong just above that gap, so the transition across the least direct gap doesn't describe the edge.", "Some polarisation reaches 1 per μm at 2.43 eV, but from 2.82 to 2.99 eV none does, and only at 3.93 eV do they all. The first polarisation lies at 34° from a and the last at 50° from a, 81° apart. In between, the strongest absorption falls back to 0.00 per μm, at 2.82 eV.", "Up to 9 eV, the mean ε₂, smoothed by 0.1 eV, has 5 peaks, of which the lowest in energy and the most prominent are 6.8 at 2.6 eV, 3.9 at 3.2 eV, 2.4 at 4.8 eV and 2.0 at 6.1 eV.", "The mean index rises by 1.2082 from 656 to 486 nm, for an Abbe number of 1.1, which doesn't count, since the crystal absorbs at or near those wavelengths.", "Sunlight (AM1.5G) offers 11.9 mA/cm² above the band gap of 2.13 eV, of which a film 500 nm thick on a mirror, with no reflection at its front, absorbs 5.1 by direct transitions. With only the radiative loss of a perfect absorber with that gap, a film's efficiency would be 8.5%. With so indirect a gap a real film also absorbs with a phonon's help, as silicon does, and could be far more efficient.", "A weaker band lies below the main absorption, and the onset at 1 per μm may be either's.", "The remaining notes are on the crystal's structure and ground state.", "Its volume ends 5% smaller than in the measured structure from which it began. The calculation leaves out thermal and zero-point expansion.", "In our tests on crystals of molecules, so narrow a gap in r²SCAN+rVV10 was typically 25 to 40% narrower than HSE06's, which may itself be too narrow."]}, "run_times": {"this_property": ["HSE06 single point with band energies (70 atoms, 18 k-points, bands at 8 k-points): 35 s on 32 vCPUs (Intel Xeon).", "r²SCAN+rVV10 single point with independent-particle optics (70 atoms, 32 k-points, 240 bands, k·p interpolation between the k-points): 70 s on 16 vCPUs (Intel Xeon).", "r²SCAN+rVV10 single point with independent-particle optics (70 atoms, 32 k-points, 1 k-point for the optics, 88 empty bands): 39 s on 16 vCPUs (Intel Xeon).", "Together these used 48 vCPU-minutes."]}}